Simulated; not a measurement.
{"formula": "BaPdAu2", "space_group": "R-3m", "property": "orbital make-up of the electronic states", "method": {"name": "r²SCAN, with Löwdin's projections of the states", "program": "our DFT code", "known_error": "In our tests on 61 crystals, our DFT code and VASP agreed within 0.05 eV on a centre and 1 point on a share nine times in ten, but another choice of orbitals often changes a share by 10 to 60% of itself, and typically moves a centre by 0.1 eV, or by 0.3 for an early metal's d and 0.7 for a metal's p."}, "notes": ["Our DFT code projects the states on free atoms' orbitals, made orthogonal by Löwdin's method, and our own script averages over energy, so counts and shares are approximate.", "A shell's centre is the mean energy of the middle 80% of its filled states, over all its element's atoms, and its marks are the means around their 10% and 90% points. Its count includes its share of the bonds, so a formally empty shell has one too.", "Energies are from the Fermi level, and states are counted down to −12 eV, or −17 for Ba 5p. A shell may have gaps between its marks, so its centre is a mean and needn't be a level. Weight in a distant band can pull a mark far out, and the centre too.", "Densities of states are of both spins, and are converged to about 5%, except beside narrow peaks and in dips. Those at the Fermi level are averaged over about 0.1 eV, so beside a steep edge they take in its tail.", "The empty d shell of Ba is projected on for the shares, and not for the counts.", "The d shell of Ba is wide enough to take in part of the neighbours' states, so its weight at the Fermi level can be too high.", "These states are calculated without spin–orbit coupling, which would split Au 5d and Ba 5p."], "caution": "Some of these results are doubtful; see the notes after them.", "structure": {"cell": {"a": 4.67, "c": 16.274}, "sites": [["Ba", "3a", 0, 0, 0], ["Pd", "3b", 0, 0, 0.5], ["Au", "6c", 0, 0, 0.1978]], "relaxed_in": "r²SCAN", "starting_structure": "a calculated one from the Alexandria database"}, "values": {"filled_shells": {"Ba 5p": {"electrons_per_atom": 6.0, "centre_eV": -13.85, "lower_mark_eV": -14.0, "upper_mark_eV": -13.7}, "Pd 4d": {"electrons_per_atom": 9.5, "centre_eV": -2.24, "lower_mark_eV": -4.8, "upper_mark_eV": -1.2}, "Au 5d": {"electrons_per_atom": 9.8, "centre_eV": -4.4, "lower_mark_eV": -5.7, "upper_mark_eV": -2.6}}, "states_at_the_fermi_level_per_eV_per_atom": 0.52, "mean_states_per_eV_per_atom_in_ranges_from_the_fermi_level": {"−1.5 to 0 eV": 0.5, "−0.3 to 0 eV": 0.48, "0 to 0.3 eV": 0.49, "0 to 1.5 eV": 0.43}, "shares_at_the_fermi_level_percent": {"Ba 5d": 24, "Pd 4d": 24, "Au 5d": 11, "the rest": 41}, "states_at_the_fermi_level_per_eV_per_atom_of_its_element": {"Ba 5d": 0.51, "Pd 4d": 0.5, "Au 5d": 0.11}}, "ground_state": {"method": "r²SCAN", "program": "our DFT code", "energy_above_hull_meV_per_atom": 100, "magnetic_order": "none"}, "notes_on_the_results": {"notes": ["Within 1.5 eV of the Fermi level the density of states, per eV and atom and averaged over about 0.1 eV, is highest (0.74) at the upper end of that range. Within 1.5 eV of the Fermi level it is lowest (0.29) at +0.85 eV.", "The rest of the states lies in shells that aren't named, such as most elements' outer s, or in no orbital, as between the atoms. At the Fermi level it is so large that the named shells are a poor description. Most metals' empty p shells aren't projected on, so their neighbours' counts and shares take in part of that weight."]}, "run_times": {"this_property": ["Our DFT code, r²SCAN single point with density of states, 2 runs (4 atoms, 9×9×9 k-mesh, 17×17×17 k-mesh for the density of states): 6 to 7 s each on 16 vCPUs (AMD EPYC).", "Of these, the runs added for the analysis of the shells (methods run: r²SCAN) used 96 vCPU-seconds.", "Of these, the runs added for the analysis of the Fermi level (methods run: r²SCAN) used 1.9 vCPU-minutes.", "A calculation may also rest on runs that weren't added for it."]}}